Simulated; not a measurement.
{"material": "amorphous SiO₂/largely crystalline HfO₂ with an oxide layer of 50% Sr and 50% Zr, at 10.9×10¹⁴ cations/cm²", "family": "thinner and thicker dipole layers between amorphous silica and largely crystalline hafnia", "design": {"dopant": "Zr", "codopant": "Sr", "share": 50, "cations": 12}, "added_cations_1e14_per_cm2": {"Sr": 5.44, "Zr": 5.44}, "method": "Learned potentials made this structure. NEP89 quenched the two films, and PET-MAD relaxed them, and then, with every mass set to 25 u, melted the middle of the stack at 5000 K, held it at 3200 K for 4.5 ps, cooled it to 1400 K in 9 ps and then to 100 K, and relaxed it. r²SCAN in our DFT code at 500 eV (PAW, Γ point, dipole correction) then relaxed it for up to 12 steps, towards 0.12 eV/Å. Atoms tagged 0 stayed where the potentials put them, and those tagged 2 moved as one body. The undoped stacks' and crystalline oxides' values were calculated beforehand in our DFT code, with the same PAW files. A threshold shift is the vacuum step of a blank, which is the same stack with a layer of HfO₂, less this stack's. The blank's layer has as many cations as this one. What HSE06 adds to the blank is taken from a blank with eight. No cell was tested for whether bonds still join the silica to the hafnia.", "check_against_measurements": {"summary": "At these doses this method failed its check, on La, Al and Y. With 4 cations their shifts from the blank were 0.165 V off (root mean square), where predicting no shift gives 0.166, and with 12 they were 0.37 V off, against 0.29. From the stack with no layer, which wasn't the check's zero, they were 0.05 and 0.20 V off. At both doses the three came out in the measured order, and differences between them were 0.04 and 0.31 V off, against 0.26 and 0.47 for predicting none. The measured values were interpolated or scaled from other doses. The other elements, and the gap, thickness and energy, are unchecked.", "properties": {}}, "limits": "There is no silicon channel, gate metal or fixed charge, and the layer was put at the interface by hand. The potentials have no explicit long-range electrostatics. PET-MAD's energies favour large dipoles more than r²SCAN's do, so it probably exaggerates differences between layers. The slab's free faces can set its gap. The melt's height is fixed by an assumed volume for each oxide, which the added thickness mostly repeats.", "zero_of_the_shifts": "The blank only adds HfO₂ to HfO₂, which should shift nothing, yet its vacuum step lies 0.41 ± 0.05 V from that of the stack with no layer, for an unknown cause. So the zero of these shifts is unsure by about that much, and those from the blank were mostly more negative than the measured ones.", "cells": 127, "threshold_shift_V": {"mean": -0.906, "standard_error": 0.074}, "added_thickness_angstrom": {"mean": 3.846, "standard_error": 0.024}, "slab_gap_r2SCAN_plus_HSE06_opening_eV": {"mean": 4.915, "standard_error": 0.04}, "energy_per_cation_from_crystalline_oxide_eV": {"mean": -0.418, "standard_error": 0.022}, "single_cells_shifts_V": [-0.16, -0.66, -1.11, 0.11, -1.17, -1.1, -1.56, -2.24, -0.88, -0.19, -1.26, -1.11, 0.16, -0.28, -1.34, -0.29, -2.23, -1.51, -1.73, -0.89, -2.48, -0.73, 0.76, -1.63, -1.43, -0.09, -2.53, -0.3, -1.6, 0.25, -1.63, -0.14, -0.89, -1.53, -0.59, 0.09, -2.5, -1.2, 0.36, -1.74, -0.18, -1.24, -0.53, -1.42, -1.39, -1.29, -1.36, -0.93, 0.76, -1.88, -2.08, -0.85, -2.49, -1.33, -1.45, -2.12, 1.03, -0.78, -0.35, -0.79, 1.43, -1.02, -0.94, -2.29, -0.41, -1.75, -0.88, -1.39, -1.05, -0.45, -0.5, 0.23, -0.87, -0.19, -0.27, -0.47, -0.9, -1.28, -1.78, -0.63, -0.4, -0.73, -0.0, -0.45, -1.13, 0.82, 0.16, -0.9, -0.18, -0.85, -2.41, -1.11, -1.2, -1.76, -1.35, -0.78, -1.87, -0.68, -1.44, -1.35, 1.83, -0.82, -1.88, 0.14, -0.63, 0.44, -0.62, -1.23, 0.4, -0.78, -0.9, -1.19, -1.9, -0.42, -1.23, -2.0, -1.29, -0.84, -0.96, -1.08, -0.23, -1.63, -0.47, -0.46, -2.41, -1.4, -0.79], "report": "Means over 127 cells, each ± its standard error. Learned potentials melted, quenched and relaxed them, and r²SCAN relaxed their middles further.\nLeft out: 1 because an atom of the melt reached an outer face.\nThreshold shift from the blank: −0.91 ± 0.07 V. Single cells scatter by 0.83 V, with quartiles of −1.41, −0.90 and −0.42 V.\nThat is a dipole of −0.22 ± 0.02 D for each added cation, counted positive where the hafnia's side is positive.\nFrom the stack with no layer, the shift would be −0.50 ± 0.08 V. At this dose that zero came nearer the measurements, on the three elements that were compared.\nFormal ionic charges on the same atoms, with no electronic screening, would give −1.50 ± 0.33 V from the blank.\nIn 4 of the cells, HSE06 at fixed atoms moves the shift by +0.01 ± 0.02 V. That isn't included.\nMeasured with Sr alone, in other stacks: the most negative of five caps of unknown dose (Kirsch et al., Applied Physics Letters, 2008), whose shifts were 0.25 to 0.6 V in size (Sivasubramani et al., VLSI Symposium 2007).\nNo measured shift was compared for Zr.\nSr: effective coordination number 5.4, with Sr–O bonds of 2.54 Å. Of its oxygens, 49% also bind Si and 40% Hf. Its depths have a standard deviation of 2.4 Å.\nZr: effective coordination number 5.1, with Zr–O bonds of 2.07 Å. Of its oxygens, 33% also bind Si and 50% Hf. Its depths have a standard deviation of 2.0 Å.\nAgainst the stack with no layer, Si–O–Si bridges change by −2.5 ± 0.2 a cell, and oxygens on just one Si by +5.2 ± 0.4. Against the blank, whose HfO₂ itself opens about two bridges, they change by −0.2 ± 0.2 and +0.4 ± 0.4.\nThickness added to the stack with no layer: +3.85 ± 0.02 Å. The melt was held 3.92 Å taller, by an assumed 36.0 Å³ for each added cation with its oxygen, so this thickness mostly repeats an input.\nGap of the whole slab: 4.91 ± 0.04 eV, against 5.10 in the blank. It is r²SCAN's mean of 3.87 eV, plus the 1.04 eV that HSE06 adds in 4 of the cells.\nIn r²SCAN the highest filled state lies 95% on O, with 23% in the two unmelted outer layers. In r²SCAN the lowest empty state lies 48% on O, 23% on Hf, 17% on Zr, 7% on Si, with 41% in the two unmelted outer layers. A state's shares are as our DFT code divides it among the atoms, and another division would give other shares.\nEnergy to take in a cation from SrO (space group 225, relaxed in r²SCAN in VASP) and ZrO₂ (space group 14, relaxed in r²SCAN in VASP): −0.42 ± 0.02 eV. It includes what the fast quench leaves in the glass.\nThe blank's layer has as many cations as this one. What HSE06 adds to the blank is taken from a blank with eight. No cell was tested for whether bonds still join the silica to the hafnia.\nr²SCAN's root mean square force on the melted atoms was 0.22 eV/Å before it relaxed them. The largest force left in a cell has a median of 0.10 eV/Å, and is at most 3.75.", "run_times": ["melt and quench of 2 cells with the learned potential PET-MAD, 64 runs (174 atoms): 2,868 to 5,263 s each on 4 vCPUs (AMD EPYC, Intel Xeon).", "r²SCAN relaxation in our DFT code, 127 runs (174 atoms): 126 to 1,047 s each on 16 vCPUs (AMD EPYC, Intel Xeon).", "HSE06 single point in our DFT code, 4 runs (174 atoms): 421 to 773 s each on 16 vCPUs (AMD EPYC)."]}